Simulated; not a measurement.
{"formula": "V4CrCo", "space_group": "P4/mmm", "property": "orbital make-up of the electronic states", "method": {"name": "r²SCAN, with Löwdin's projections of the states", "program": "our DFT code", "known_error": "In our tests on 61 crystals, our DFT code and VASP agreed within 0.05 eV on a centre and 1 point on a share nine times in ten, but another choice of orbitals often changes a share by 10 to 60% of itself, and typically moves a centre by 0.1 eV, or by 0.3 for an early metal's d and 0.7 for a metal's p."}, "notes": ["Our DFT code projects the states on free atoms' orbitals, made orthogonal by Löwdin's method, and our own script averages over energy, so counts and shares are approximate.", "A shell's centre is the mean energy of the middle 80% of its filled states, over all its element's atoms, and its marks are the means around their 10% and 90% points. Its count includes its share of the bonds, so a formally empty shell has one too.", "Energies are from the Fermi level, and states are counted down to −12 eV, or −17 for V 3d and Cr 3d. A shell may have gaps between its marks, so its centre is a mean and needn't be a level. Weight in a distant band can pull a mark far out, and the centre too.", "Densities of states are of both spins, and are converged to about 5%, except beside narrow peaks and in dips. Those at the Fermi level are averaged over about 0.1 eV, so beside a steep edge they take in its tail.", "The rest of the states lies in shells that aren't named, such as most elements' outer s, or in no orbital, as between the atoms. Most metals' empty p shells aren't projected on, so their neighbours' counts and shares take in part of that weight.", "The remaining notes are on the crystal's structure and ground state.", "r²SCAN puts the magnetic metals Cr, Fe and Co too low in energy beside many of their compounds, so one that has been made can seem unstable, most of all where that element is among its competing phases.", "r²SCAN can give a metal moments that are too large, or that the real one lacks, and can choose the wrong order."], "values": {"filled_shells": {"V 3d": {"electrons_per_atom": 4.0, "centre_eV": -1.75, "lower_mark_eV": -3.6, "upper_mark_eV": -0.4}, "Cr 3d": {"electrons_per_atom": 5.3, "centre_eV": -1.68, "lower_mark_eV": -3.2, "upper_mark_eV": -0.5}, "Co 3d": {"electrons_per_atom": 7.7, "centre_eV": -2.8, "lower_mark_eV": -4.2, "upper_mark_eV": -1.3}}, "states_at_the_fermi_level_per_eV_per_atom": 0.75, "mean_states_per_eV_per_atom_in_ranges_from_the_fermi_level": {"−1.5 to 0 eV": 1.36, "−0.3 to 0 eV": 0.89, "0 to 0.3 eV": 0.82, "0 to 1.5 eV": 1.07}, "shares_at_the_fermi_level_percent": {"V 3d": 64, "Cr 3d": 11, "Co 3d": 8, "the rest": 17}, "states_at_the_fermi_level_per_eV_per_atom_of_its_element": {"V 3d": 0.72, "Cr 3d": 0.49, "Co 3d": 0.38}}, "structure": {"cell": {"a": 2.911, "c": 8.888}, "sites": [["V", "2g", 0, 0, 0.3367], ["V", "2h", 0.5, 0.5, 0.1624], ["Cr", "1a", 0, 0, 0], ["Co", "1d", 0.5, 0.5, 0.5]], "relaxed_in": "r²SCAN", "starting_structure": "a calculated one from the Alexandria database"}, "ground_state": {"method": "r²SCAN", "program": "our DFT code", "energy_above_hull_meV_per_atom": 50, "magnetic_order": "ferrimagnetic"}, "notes_on_the_results": {"notes": ["Within 1.5 eV of the Fermi level the density of states, per eV and atom and averaged over about 0.1 eV, is highest (1.93) at the lower end of that range. Within 1.5 eV of the Fermi level it is lowest (0.58) at +0.55 eV."]}, "run_times": {"this_property": ["Our DFT code, r²SCAN single point with density of states (6 atoms, 576 k-points, 3,872-point k-mesh for the density of states, spin-polarised): 28 s on 16 vCPUs (AMD EPYC)."]}}